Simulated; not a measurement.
{"formula": "TlInTe2", "space_group": "I4/mcm", "property": "core-level binding energy in X-ray photoemission", "of": {"line": "Tl 4f7/2"}, "method": {"name": "HSE06 without the valence electrons' spin–orbit coupling, with a core electron taken out of one atom in a supercell of 32 atoms, and the valence electrons relaxed (ΔSCF)", "program": "dft", "known_error": "In our tests without moments, this calculation in HSE06 put 15 measured lines of elements past Ti too low by 0.4 to 2.8 eV, so only differences between one element's crystals should be set against measurements."}, "notes": ["The hole leaves the supercell charged. The DFT code adds 0.18 eV for its periodic images, with the electrons' permittivity of 10.8 to 12.1 that it gives in r²SCAN.", "Counted from the valence band's top, an energy tells as much of that top as of the atom's charge, and a spectrum that is counted from the Fermi level would lie higher.", "If the valence band's top is mainly of the p states of Te, spin–orbit coupling would raise it, and the energy with it, by tenths of an eV.", "The energies are the calculation's own, with no measured line to set their scale. In the supercell, the DFT code's search for a lower state of the electrons was off. Satellites, vibrations and surfaces are left out.", "The remaining notes are on the crystal's structure and ground state.", "Without spin–orbit coupling, a narrow gap in r²SCAN+rVV10 of a compound of Sb, Te, Hg or Tl can be too wide as well as too narrow."], "structure": {"cell": {"a": 8.524, "c": 7.22}, "sites": [["Tl", "4a", 0, 0, 0.25], ["In", "4b", 0, 0.5, 0.25], ["Te", "8h", 0.1803, 0.6803, 0]], "relaxed_in": "r²SCAN+rVV10", "starting_structure": "a measured one from the Crystallography Open Database"}, "values": {"binding_energy_from_the_valence_band_top_eV": 116.73, "counted_from": "the valence band's top"}, "ground_state": {"method": "r²SCAN+rVV10", "program": "dft", "energy_above_hull_meV_per_atom": 0, "magnetic_order": "none"}, "notes_on_the_results": {"notes": ["The same calculation in plain r²SCAN gives 117.99 eV. Part of that difference is the core's own, and alike in all of the element's crystals."]}, "run_times": {"this_property": ["HSE06 single point (8 atoms, 32 k-points): 13 s on 16 vCPUs (AMD EPYC).", "r²SCAN DFPT permittivity and Born charges with their ground state (8 atoms, 5×5×5 k-mesh, 8×8×8 k-mesh for the density and further k-points of its own for the field's response): 43 s on 16 vCPUs (AMD EPYC).", "pydefect, image-charge correction: 3 s on 4 vCPUs (Intel Xeon).", "HSE06 ΔSCF core-level binding energy from a ground state and a spin-polarised core-hole run (32 atoms, 2×2×2 k-mesh): 7.5 min on 32 vCPUs (Intel Xeon).", "r²SCAN+rVV10 single point (8 atoms, 32 k-points): 5 s on 4 vCPUs (Intel Xeon).", "r²SCAN single point (8 atoms, 32 k-points): 10 s on 4 vCPUs (AMD EPYC).", "r²SCAN ΔSCF core-level binding energy from a ground state and a spin-polarised core-hole run (32 atoms, 2×2×2 k-mesh): 33 s on 16 vCPUs (AMD EPYC).", "Together these used 4.4 vCPU-hours."]}}